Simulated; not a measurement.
{"formula": "MgCoBr4", "space_group": "C2/m", "property": "relaxed structure and formation energy", "method": {"name": "r²SCAN+U+rVV10 (U = 2.3 eV on Co)", "program": "dft", "known_error": "On oxides and halides with a U in our tests, it missed measured formation enthalpies by 0.03 eV per atom and volumes by 2% on average. Its competing phases and elements may have used any of our builds. Put on one zero, their energies agreed within 0.13 meV per atom in nine of ten, but about one magnetic run in fifty ended in another state."}, "notes": ["A learned potential took the relaxation's first steps, and DFT finished it. No distortion of lower symmetry was looked for, except any that an order of spins or orbitals brings, so the crystal may be unstable against one.", "The hull is built from a list of measured and predicted phases of these elements, in the same method. Most of those were relaxed by a learned potential and then loosely by DFT, which in a few left the potential's cell as it was.", "The energies of the metals with a U, and of O₂, F₂ and Cl₂, each have a shift that is fitted to measured formation enthalpies.", "A label such as Br1 counts that element's sites, in the structure's order.", "The formation energy is relative to hcp Mg, Co's fitted energy and solid Br₂.", "Our list of phases has no other structure of this formula, so none was compared.", "Its gap is called direct or indirect in the zone of the magnetic cell, which is twice as large as the crystal's primitive cell and folds its bands.", "In our tests on five chlorides and bromides, the gap in r²SCAN with a U was up to 1.5 eV too narrow.", "r²SCAN+U+rVV10 can choose the wrong magnetic order, or give one to a crystal that really has none."], "caution": "Some of these results are doubtful; see the notes after them.", "structure": {"cell": {"a": 12.6, "b": 3.785, "c": 6.555, "beta": 99.97}, "sites": [["Mg", "2a", 0, 0, 0], ["Co", "2d", 0, 0.5, 0.5], ["Br", "4i", 0.1172, 0, 0.3779], ["Br", "4i", 0.3804, 0, 0.1318]], "relaxed_in": "r²SCAN+U+rVV10 (U = 2.3 eV on Co)", "before_relaxation": {"source": "a calculated one from the Alexandria database", "space_group": "C2/m", "cell": {"a": 14.226, "b": 3.815, "c": 6.617, "beta": 95.76}, "sites": [["Mg", "2a", 0, 0, 0], ["Co", "2d", 0, 0.5, 0.5], ["Br", "4i", 0.1018, 0, 0.3637], ["Br", "4i", 0.3948, 0, 0.1512]]}}, "values": {"formation_energy_eV_per_atom": -1.191, "energy_above_hull_meV_per_atom": 4, "band_gap_eV": 2.74, "gap_is_direct": false, "least_direct_gap_eV": 2.78, "density_g_per_cm3": 4.35, "volume_Å3_per_atom": 25.66, "magnetic_order": "antiferromagnetic", "kind_of_order_is_decided_in_this_method": true, "net_moment_μB_per_formula_unit": 0.0, "dimensions_of_bonding": 2, "is_polar": false, "nearest_neighbours_Å": {"Co–Br": 2.61, "Mg–Br": 2.66}, "neighbours": {"Mg": "6 Br at 2.66 Å [MgBr₆ octahedron]", "Co": "6 Br at 2.61 Å [CoBr₆ octahedron]", "Br1": "2 Co at 2.61 Å and 1 Mg at 2.66 Å", "Br2": "1 Co at 2.61 Å and 2 Mg at 2.66 Å"}, "shortest_distances_of_other_pairs_Å": {"Mg–Co": 3.78, "Mg–Mg": 3.79, "Co–Co": 3.79}, "lowest_mixture_of_other_formulas": [{"formula": "CoBr2", "space_group": "P-3m1", "share_of_atoms": 0.5, "formation_energy_eV_per_atom": -0.679, "structure_is_from": "the Materials Project"}, {"formula": "MgBr2", "space_group": "P-3m1", "share_of_atoms": 0.5, "formation_energy_eV_per_atom": -1.71, "structure_is_from": "the Materials Project"}], "energy_above_that_mixture_meV_per_atom": 4}, "notes_on_the_results": {"notes": ["Through its 6 Br, Mg shares edges with 2 Mg and 4 Co. Through its 6 Br, Co shares edges with 4 Mg and 2 Co.", "The strongest bonds, judged by their lengths, form layers, and the shortest contact between those is Br–Br at 3.92 Å.", "Occupations of the d shells' natural orbitals, out of 1 for each spin, with U = 2.3 eV on Co: Co, majority 1.00 × 5 and minority 0.99 × 2, 0.15 × 2, 0.03.", "The electrons with a U may settle in several states, and this is the lowest that a search found in this cell."]}, "run_times": {"relaxation_and_ground_state": ["The learned potential PET-OMat, first guess at the structure, which DFT may not use (6 atoms): 8 s on 4 vCPUs (Intel Xeon).", "r²SCAN+U+rVV10 single point, 15 runs: from 8 s (6 atoms, 60 k-points, spin-polarised) to 31 s (6 atoms, 160 k-points, spin-polarised, light settings) on 4 vCPUs, summing to 4.3 min.", "r²SCAN+U+rVV10 single point, 6 runs (spin-polarised, light settings): from 3 s (12 atoms, 36 k-points) to 16 s (12 atoms, 96 k-points) on 16 vCPUs, summing to 64 s.", "r²SCAN+U+rVV10 search for the lowest filling of the orbitals, 3 runs (spin-polarised, light settings): from 26 s (12 atoms, 15 k-points) to 95 s (6 atoms, 16 k-points) on 4 vCPUs (Intel Xeon), summing to 2.8 min.", "r²SCAN+U+rVV10 relaxation, 6 runs (spin-polarised): from 7 s (6 atoms, 72 k-points, 3 steps) to 18 s (6 atoms, 270 k-points, 2 steps) on 16 vCPUs, summing to 77 s.", "r²SCAN+U+rVV10 single point with band energies, 2 runs (12 atoms, 120 k-points, spin-polarised): 12 s (bands at 61 k-points) and 21 s (bands at 21 k-points) on 16 vCPUs (AMD EPYC).", "Together these used 75 vCPU-minutes."]}}